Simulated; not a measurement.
{"formula": "Ag3AsO4", "space_group": "R3c", "property": "electronic permittivity and Born charges", "method": {"name": "HSE06 perturbation theory, with the ions held, on the structure from r²SCAN", "program": "dft", "known_error": "In our tests of HSE06 on 19 crystals without moments, the electronic permittivity was typically 2% from the measured one, and at worst 35% too low."}, "notes": ["The indices and the reflectance, at normal incidence, hold well below the gap and above the vibrations, and the polarisability is by Clausius and Mossotti's relation. A single permittivity is a mean over directions, and the single index and the reflectance follow from the mean electronic permittivity. The principal indices are listed lowest first, and the birefringence is their spread.", "Tensors have x along a and y in the plane of a and b, and a Born tensor is that of the atom at its site's listed position, with a row for each direction of the field. An element's sites are numbered in the structure's order.", "The structure's stability wasn't tested in HSE06.", "The remaining notes are on the crystal's structure and ground state.", "r²SCAN puts Cu's and Ag's filled d levels too high, so such a compound's gap is typically 0.8 to 1.5 eV too narrow, and can close."], "caution": "Some of these results are doubtful; see the notes after them.", "values": {"electronic_permittivity": 4.04, "refractive_index": 2.01, "principal_refractive_indices": [2.009, 2.01, 2.01], "birefringence": 0.001, "reflectance_below_the_gap": 0.113, "electronic_polarisability_Å3_per_formula_unit": 13.9, "electronic_permittivity_tensor": [[4.04, 0, 0], [0, 4.04, 0], [0, 0, 4.03]], "born_charges_e": [{"site": "Ag", "mean": 1.33, "tensor": [[1.12, -0.21, -0.22], [-0.09, 1.49, -0.3], [-0.3, -0.16, 1.38]]}, {"site": "As", "mean": 3.42, "tensor": [[3.46, 0.08, 0], [-0.08, 3.46, 0], [0, 0, 3.34]]}, {"site": "O1", "mean": -1.87, "tensor": [[-1.59, 0.03, 0], [-0.03, -1.59, 0], [0, 0, -2.42]]}, {"site": "O2", "mean": -1.85, "tensor": [[-2.21, -0.36, 0.21], [-0.3, -1.65, 0.08], [0.29, 0.04, -1.69]]}]}, "structure": {"cell": {"a": 8.695, "c": 10.609}, "sites": [["Ag", "18b", 0.0305, 0.2667, 0], ["As", "6a", 0, 0, 0.237], ["O", "6a", 0, 0, 0.396], ["O", "18b", 0.2123, 0.0951, 0.1814]], "relaxed_in": "r²SCAN", "starting_structure": "a calculated one from the Alexandria database"}, "ground_state": {"method": "r²SCAN", "program": "dft", "energy_above_hull_meV_per_atom": 7, "magnetic_order": "none"}, "notes_on_the_results": {"notes": ["Where the gap without exact exchange is narrow or closed, as it is here, HSE06's electronic permittivity can be far off.", "The remaining notes are on the crystal's structure and ground state.", "The crystal lies 7 meV per atom above another structure of this formula, one built by analogy with a form of Ag₃VO₄, in space group C2/c."]}, "run_times": {"this_property": ["HSE06 single point (16 atoms, 32 k-points): 16 s on 16 vCPUs (AMD EPYC).", "HSE06 DFPT permittivity and Born charges with their ground state (16 atoms, 32 k-points): 11 min on 16 vCPUs (Intel Xeon).", "Together these used 3.1 vCPU-hours."]}}